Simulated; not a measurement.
{"formula": "La2Pd2Pt", "space_group": "Immm", "property": "orbital make-up of the electronic states", "method": {"name": "r²SCAN, with Löwdin's projections of the states", "program": "our DFT code", "known_error": "In our tests on 61 crystals, our DFT code and VASP agreed within 0.05 eV on a centre and 1 point on a share nine times in ten, but another choice of orbitals often changes a share by 10 to 60% of itself, and typically moves a centre by 0.1 eV, or by 0.3 for an early metal's d and 0.7 for a metal's p."}, "notes": ["Our DFT code projects the states on free atoms' orbitals, made orthogonal by Löwdin's method, and our own script averages over energy, so counts and shares are approximate.", "A shell's centre is the mean energy of the middle 80% of its filled states, over all its element's atoms, and its marks are the means around their 10% and 90% points. Its count includes its share of the bonds, so a formally empty shell has one too.", "Energies are from the Fermi level, and states are counted down to −12 eV, or −17 for La 5d. A shell may have gaps between its marks, so its centre is a mean and needn't be a level. Weight in a distant band can pull a mark far out, and the centre too.", "Densities of states are of both spins, and are converged to about 5%, except beside narrow peaks and in dips. Those at the Fermi level are averaged over about 0.1 eV, so beside a steep edge they take in its tail.", "The rest of the states lies in shells that aren't named, such as most elements' outer s, or in no orbital, as between the atoms. Most metals' empty p shells aren't projected on, so their neighbours' counts and shares take in part of that weight.", "The d shell of La is wide enough to take in part of the neighbours' states, so its weight in the filled states and at the Fermi level can be too high.", "The f shell of La is empty in the free atom, so its count is mixed in from other states, and its weight in the filled states and at the Fermi level depends much on the projection.", "These states are calculated without spin–orbit coupling, which would split Pt 5d."], "values": {"filled_shells": {"La 5d": {"electrons_per_atom": 2.1, "centre_eV": -2.59, "lower_mark_eV": -4.5, "upper_mark_eV": -0.3}, "La 4f": {"electrons_per_atom": 0.2, "centre_eV": -2.46, "lower_mark_eV": -4.0, "upper_mark_eV": -0.3}, "Pd 4d": {"electrons_per_atom": 9.2, "centre_eV": -3.19, "lower_mark_eV": -4.3, "upper_mark_eV": -1.9}, "Pt 5d": {"electrons_per_atom": 9.0, "centre_eV": -3.06, "lower_mark_eV": -4.2, "upper_mark_eV": -1.7}}, "states_at_the_fermi_level_per_eV_per_atom": 0.52, "mean_states_per_eV_per_atom_in_ranges_from_the_fermi_level": {"−1.5 to 0 eV": 0.53, "−0.3 to 0 eV": 0.57, "0 to 0.3 eV": 0.54, "0 to 1.5 eV": 0.68}, "shares_at_the_fermi_level_percent": {"La 5d": 54, "Pd 4d": 9, "Pt 5d": 6, "La 4f": 5, "the rest": 26}, "states_at_the_fermi_level_per_eV_per_atom_of_its_element": {"La 5d": 0.7, "La 4f": 0.069, "Pd 4d": 0.12, "Pt 5d": 0.15}}, "structure": {"cell": {"a": 4.192, "b": 6.795, "c": 8.065}, "sites": [["La", "4i", 0, 0, 0.2685], ["Pd", "4g", 0, 0.2992, 0], ["Pt", "2b", 0, 0.5, 0.5]], "relaxed_in": "r²SCAN", "starting_structure": "a calculated one from the Alexandria database"}, "ground_state": {"method": "r²SCAN", "program": "our DFT code", "energy_above_hull_meV_per_atom": 76, "magnetic_order": "none"}, "notes_on_the_results": {"notes": ["Within 1.5 eV of the Fermi level the density of states, per eV and atom and averaged over about 0.1 eV, is highest (1.03) at +1.30 eV. Within 1.5 eV of the Fermi level it is lowest (0.27) at −0.80 eV."]}, "run_times": {"this_property": ["Our DFT code, r²SCAN single point with density of states (5 atoms, 10×10×10 k-mesh, 18×18×18 k-mesh for the density of states): 25 s on 16 vCPUs (AMD EPYC)."]}}